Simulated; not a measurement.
{"formula": "Ca2CuZn4Si3", "space_group": "P-4m2", "property": "plasma frequency and Fermi velocity", "method": {"name": "r²SCAN", "program": "The DFT code and BoltzTraP2 26.3.1", "known_error": "In our tests on 28 metals, its plasma frequencies missed the measured ones by 13% in the median and were mostly too high, most of all in the magnets Fe and FeSn, at 1.7 and 2.6 times the measured."}, "notes": ["BoltzTraP2 interpolated the bands from 765 irreducible k-points. The sums over the Fermi surface are at 300 K, without spin–orbit coupling. The plasma frequency is Drude's, unscreened. All electrons are taken to have one mean free path λ, which isn't calculated. Correlations that make electrons heavier are left out."], "structure": {"cell": {"a": 4.047, "c": 10.62}, "sites": [["Ca", "2g", 0, 0.5, 0.2481], ["Cu", "1a", 0, 0, 0], ["Zn", "1c", 0.5, 0.5, 0.5], ["Zn", "1d", 0, 0, 0.5], ["Zn", "2g", 0, 0.5, 0.8662], ["Si", "1b", 0.5, 0.5, 0], ["Si", "2g", 0, 0.5, 0.6392]], "relaxed_in": "r²SCAN", "starting_structure": "a calculated one from the Alexandria database"}, "values": {"plasma_frequency_eV": 4.54, "rms_fermi_velocity_1e5_m_per_s": 7.39, "resistivity_times_mean_free_path_1e-16_ohm_m2": 18.8, "lowest_plasma_frequency_eV": 2.67, "highest_plasma_frequency_eV": 5.23, "resistivity_times_mean_free_path_along_best_axis_1e-16_ohm_m2": 14.4, "resistivity_times_mean_free_path_along_worst_axis_1e-16_ohm_m2": 47.9}, "ground_state": {"method": "r²SCAN", "program": "dft", "energy_above_hull_meV_per_atom": 61, "magnetic_order": "none"}, "notes_on_the_results": {"notes": ["The plasma frequency is 5.23 eV in the ab plane and 2.67 along c, with a root mean square of 4.54. On their own k-mesh, these sums have 0.25 states per eV and atom at the Fermi level.", "The resistivity times λ is 14.4 × 10⁻¹⁶ Ω m² in the ab plane and 47.9 along c, with a harmonic mean of 18.8."]}, "run_times": {"this_property": ["r²SCAN single point with band energies (10 atoms, 256 k-points, bands at 50 k-points): 24 s on 4 vCPUs (AMD EPYC).", "r²SCAN single point with band energies, 6 runs (10 atoms, 256 k-points): from 11 s (bands at 288 k-points) to 44 s (bands at 320 k-points) on 16 vCPUs, summing to 2.1 min.", "BoltzTraP2, band interpolation and Boltzmann transport, 4 runs (10 atoms, 5 bands): from 9 s (50 irreducible k-points) to 14 s (765 irreducible k-points) on 4 vCPUs (AMD EPYC), summing to 45 s.", "Together these used 38 vCPU-minutes."]}}